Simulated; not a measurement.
{"formula": "CaTe2", "space_group": "I4/mcm", "property": "band gap", "method": {"name": "HSE06, without phonons or spin–orbit coupling, but for the values that name the coupling", "program": "dft", "known_error": "In our tests on 27 semiconductors to which it gave under 1 eV, HSE06 missed the measured gap by 0.2 eV on average."}, "notes": ["HSE06's band edges were sought on its k-mesh, at points where the ground state's bands lie at or near their edges, and where its own levels pointed to a narrower gap. So a place that symmetry doesn't fix is usually taken from those bands, and is only rough.", "The change that spin–orbit coupling makes to the gap is from HSE06 made self-consistent with it.", "In our tests on 16 gaps under 4 eV, HSE06 with the coupling was 0.2 eV narrower than measured on average, and it can be 1 eV narrower in an ionic crystal.", "Coordinates of k are in the reciprocal axes of the conventional cell."], "caution": "The crystal's structure or ground state is in some doubt; see the notes after the results.", "structure": {"cell": {"a": 6.855, "c": 7.898}, "sites": [["Ca", "4a", 0, 0, 0.25], ["Te", "8h", 0.1438, 0.6438, 0]], "relaxed_in": "r²SCAN+rVV10", "starting_structure": "a calculated one from the Alexandria database"}, "values": {"band_gap_eV": 0.64, "gap_type": "indirect", "valence_top_at": "zone-boundary point k = (0, 0, 1)", "conduction_bottom_at": "near k = (0.29, 0.26, 0.03)", "least_direct_gap_eV": 1.89, "least_direct_gap_at": "near k = (0.81, 0.16, 0)", "band_gap_with_spin_orbit_eV": 0.59, "least_direct_gap_with_spin_orbit_eV": 1.76}, "ground_state": {"method": "r²SCAN+rVV10", "program": "dft", "energy_above_hull_meV_per_atom": 46, "band_gap_eV": 0.3, "band_gap_with_spin_orbit_eV": 0.26, "magnetic_order": "none"}, "notes_on_the_results": {"notes": ["The remaining notes are on the crystal's structure and ground state.", "Learned potentials relaxed some other structures of this formula and put them higher, and DFT didn't calculate them, so one may still be lower."]}, "run_times": {"this_property": ["HSE06 single point with band energies, 2 runs (6 atoms): 10 s (3×3×3 k-mesh, bands at 3 k-points) and 21 s (5×5×5 k-mesh, bands at 7 k-points) on 16 vCPUs (AMD EPYC).", "HSE06+SOC single point with band energies (6 atoms, 3×3×3 k-mesh, bands at 3 k-points): 49 s on 16 vCPUs (AMD EPYC).", "Together these used 21 vCPU-minutes."]}}